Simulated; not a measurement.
{"step": "CHNH2* → CHNH* + H*", "face": "HfSi(210)", "about": "Part of a network of reactions for the thermal atomic layer deposition of HfSi on itself. The slab was cut from the crystal at rev-vdW-DF2's lattice (a = 6.878, b = 3.778, c = 5.234 Å), and is 6.0 Å thick, with its lowest 42% of atoms held and Si outermost. In rev-vdW-DF2 it had the lowest surface energy of 39 endings of 9 low-index faces that aren't polar, each in its smallest cell, at chemical potentials midway between those of the film's equilibria with its two neighbouring solids. In rev-vdW-DF2's tests of this slab with Cl, CO and an adatom, a finer k-mesh than the energies' moved an energy of adsorption by up to 0.004 eV (0.2%), a wider cell (where the site was the same) by 0.009 eV (0.5%), and more held layers by 0.07 eV (4.1%), where the percentages are of those energies' mean size.", "method": "Plane-wave PAW DFT in our DFT code. rev-vdW-DF2 made the structures and vibrations, from starts that learned potentials proposed, and r²SCAN+rVV10, optB88-vdW and RPBE are single points on those structures. optB88-vdW is close kin to rev-vdW-DF2, so their agreement shows little, and RPBE has no dispersion, so it binds large fragments too weakly. A star marks what is adsorbed. Each fragment is alone in its cell on a clean face, where a film that grows is crowded and rough. Energies are electronic, with no zero-point energy unless they say so. The slab is Hf24Si24, with its lowest 20 atoms held, in a cell of 1.07 nm² by 22.5 Å, with a dipole correction. Its k-mesh is 2×2 shifted for structures and 3×3 for energies, which are extrapolated from a Gaussian smearing of 0.2 eV. Each energy had a search for lower electronic states. rev-vdW-DF2's also tested for a magnet, and the other methods have spin only where it found one. Wavenumbers are with the slab held still, so by the reduced mass the stretch of a bond to one of its atoms is too low, by up to about half where that atom is much the lighter. Reactants and products are each at their lowest found, and apart, from runs that aren't among those timed here. Atoms count as bonded within 1.22 times the sum of their covalent radii plus 0.1 Å, and hollows of different stacking aren't told apart.", "search": "The learned potential PET-MAD began 18 scans and 40 guesses with the bonds half made, and refined the lowest, which it also tried at 24 other places. Another learned potential climbed from 32 copies of the lowest tops. DFT tried 4 of the lowest paths, and a lower one may exist. Moves between sites and conformers are taken to be faster than the step. One calculator jumped between all these structures, which is the likely cause of any warning on its trajectory's energy.", "known_errors": ["Against 15 barriers of small molecules on Ru, Rh, Ir and NiAl, derived from measurements (three are those of functionals that match molecular beams, one of them RPBE), the mean absolute error was 0.41 eV (46% of the mean size) in rev-vdW-DF2, 0.50 (55%) in r²SCAN+rVV10, 0.35 (39%) in optB88-vdW and 0.16 (18%) in RPBE. On average rev-vdW-DF2 put the 7 from the gas 0.56 eV (77%) too low, the 5 splittings on the surface 0.29 eV (31%) too low and the 3 recombinations 0.28 eV (22%) too high. In rev-vdW-DF2, 29 differences between them of over 0.2 eV (0.87 on average) were 58% off, and 86% had the right sign. So rev-vdW-DF2 missed our pass mark (0.2 eV and 25%, with differences under 50% off and 85% right in sign). RPBE met it. Trends between faces are barely tested. No measured case had a halogen, a precursor or a large ligand, or was on Mo or a silicide.", "A random 162 steps were searched again on PET-MAD alone, about three times as hard and from another seed. In rev-vdW-DF2 its top was over 0.1 eV lower (about 14% of a typical barrier) in 24, and that much higher in 11. Only 10 of the lower ones were converged saddles that lead to the products, and those were at most 0.5 eV lower.", "As a test of the program alone, VASP made r²SCAN+rVV10 single points on the same structures for 1099 steps of smaller fragments without spin. Its barriers differed from our DFT code's by a mean 0.004 eV (0.6% of their mean size), and by at most 0.03."], "outcome": "The top is a saddle that was converged on DFT's forces, with a negative curvature along its mode. DFT relaxations from its two sides gave the structures before and after it. Those could stop at 0.05 eV/Å, so either may be a shelf and no true minimum.", "top_above_the_reactants_eV": {"rev-vdW-DF2": 1.38, "r²SCAN+rVV10": 1.5, "optB88-vdW": 1.42, "RPBE": 1.45, "range": "0.12 eV, 8% of their mean size (0.12 eV without RPBE)"}, "reaction_energy_eV": {"rev-vdW-DF2": 0.22, "r²SCAN+rVV10": 0.29, "optB88-vdW": 0.2, "RPBE": 0.33, "range": "0.13 eV, 50% of their mean size (0.09 eV without RPBE)", "signs": "agree"}, "rates": {"about": "By transition-state theory, at kT/h over the highest in free energy of the top and the two sides, with no tunnelling, diffusion or count of equivalent paths. Where two fragments meet, a constant is per site, and is to be multiplied by both coverages. The adsorbate's atoms vibrate harmonically on a rigid slab, with imaginary modes and those under 50 cm⁻¹ raised to that, which understates the entropy of what is loosely bound.", "°C": [200, 300, 400], "forward": {"rev-vdW-DF2_zero_point_change_to_the_top_eV": -0.21, "rev-vdW-DF2_prefactor_over_the_top_at_300_°C_per_s": "1.0e+13", "log10_rate_constant_per_s": {"rev-vdW-DF2": [0.5, 2.7, 4.3], "r²SCAN+rVV10": [-0.8, 1.7, 3.4], "optB88-vdW": [0.1, 2.4, 4.0], "RPBE": [-0.3, 2.1, 3.8], "range": [1.3, 1.0, 0.9], "range_without_RPBE": [1.3, 1.0, 0.9]}}, "backward": {"rev-vdW-DF2_zero_point_change_to_the_top_eV": -0.07, "rev-vdW-DF2_prefactor_over_the_top_at_300_°C_per_s": "1.4e+13", "log10_rate_constant_per_s": {"rev-vdW-DF2": [1.4, 3.5, 5.0], "r²SCAN+rVV10": [0.9, 3.1, 4.6], "optB88-vdW": [0.8, 3.0, 4.6], "RPBE": [1.9, 3.9, 5.3], "range": [1.1, 0.9, 0.7], "range_without_RPBE": [0.6, 0.5, 0.4]}}}, "in_rev-vdW-DF2": {"apart": {"CHNH2*": "C to 2 Hf and 1 Si; N to 1 Hf", "CHNH*": "C to 1 Hf and 1 Si; N to 2 Hf", "H*": "H to 2 Hf"}, "along_the_path": {"before": {"eV_against_the_top_on_the_structures_mesh": -1.36, "parting_N3–H4_Å": 1.02, "bonded": "C to 2 Hf and 1 Si; N to 1 Hf"}, "top": {"eV_against_the_top_on_the_structures_mesh": 0.0, "parting_N3–H4_Å": 1.54, "bonded": "C to 2 Hf and 1 Si; N to 1 Hf; H to 1 Hf"}, "after": {"eV_against_the_top_on_the_structures_mesh": -0.84, "parting_N3–H4_Å": 2.6, "bonded": "C to 2 Hf and 1 Si; N to 1 Hf; H to 2 Hf"}}, "at_the_top": {"bonds_to_the_slab_Å": {"C1–Si(s)": [1.93], "C1–Hf(s)": [2.42, 2.45], "N3–Hf(s)": [2.11], "H4–Hf(s)": [1.98]}, "own_bonds_Å": {"C1–H2": 1.12, "C1–N3": 1.41, "N3–H5": 1.02}, "bader_charge_e": -1.41, "bader_charges_e": {"C1": -0.65, "H2": 0.01, "N3": -1.07, "H4": -0.1, "H5": 0.4}, "work_function_eV": {"clean": 4.4, "with_it": 4.01}, "d_band_centre_of_the_bonded_atoms_when_clean_eV": 1.42, "largest_move_of_a_slab_atom_Å": 0.19, "wavenumbers_cm-1": "1147i 184 267 342 393 473 632 653 718 1026 1069 1217 1461 2760 3450", "structure_Å": "C1 0.00 0.00 1.03; H2 -0.07 1.04 1.43; N3 -0.85 -0.97 1.60; H4 -2.25 -0.92 0.94; H5 -1.15 -0.87 2.57; Hf(s) -0.33 1.53 -0.86; Hf(s) -1.00 -1.69 -0.38; Si(s) 1.56 -0.66 0.11"}}, "run_times": ["a search for a fragment's poses with the learned potential PET-MAD (53 atoms): 61 s on 16 vCPUs (Intel Xeon).", "a search for a step's saddles with the learned potential PET-MAD (53 atoms): 344 s on 16 vCPUs (AMD EPYC).", "rev-vdW-DF2 search for a saddle and its ends in our DFT code, with the learned potential PET-MAD choosing the steps, 2 runs (53 atoms): 340 to 1,063 s each on 16 vCPUs (AMD EPYC, Intel Xeon).", "rev-vdW-DF2 relaxation of a slab in our DFT code (48 atoms): 69 s on 16 vCPUs (Intel Xeon).", "rev-vdW-DF2 single point on a slab in our DFT code, with a search for lower electronic states, 3 runs (48 to 53 atoms): 25 to 248 s each on 16 vCPUs (AMD EPYC, Intel Xeon).", "r²SCAN+rVV10 single point on a slab in our DFT code, with a search for lower electronic states, 2 runs (48 to 53 atoms): 90 to 161 s each on 16 vCPUs (AMD EPYC, Intel Xeon).", "optB88-vdW single point on a slab in our DFT code, with a search for lower electronic states, 2 runs (48 to 53 atoms): 50 to 126 s each on 16 vCPUs (AMD EPYC, Intel Xeon).", "RPBE single point on a slab in our DFT code, with a search for lower electronic states, 2 runs (48 to 53 atoms): 24 to 27 s each on 16 vCPUs (AMD EPYC).", "searches for saddles and their ends with a learned potential, and not DFT (53 atoms): 11 s on one shared H100.", "rev-vdW-DF2 force constants of an adsorbate by finite differences in our DFT code (53 atoms): 624 s on 16 vCPUs (Intel Xeon)."]}